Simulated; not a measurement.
{"series": "A free film of polar orthorhombic (Pca2₁) ZrO2 with (011) faces, 8 layers of cations thick, in a 1×2 cell, at its crystal's own lattice, with n × (OH⁻ added on the polarisation's positive face and H⁺ added on its negative one) in the cell", "what_changes": "the number n", "about": "These values are gathered from the members' own records, and the series may have further members that aren't given here. A pair of members is compared in the methods that have both. The methods disagree on it if two put it in opposite orders, each by more than any stated margin, and it's otherwise too close to tell if one is within that margin. Signs are counted likewise. A percentage is null where the mean size is within the margin. Agreement between methods doesn't show that they're right.", "quantities": [{"quantity": "the film's energy over the compound's usual crystal, against free H2O at 0 K, in meV per cation", "methods_and_checks": ["Single points, in VASP unless another code is named, on r²SCAN+rVV10 structures that the learned potential PET-MAD searched, at 0 K with static nuclei. One-shot HSE06 is HSE06's energy and levels on r²SCAN+rVV10's orbitals, without self-consistency. It hasn't been checked against measurements. A search with twice the effort, from another seed, found a lower form, by over 0.02 J/m², in 3 of 34 films with an ending or moved ions that keep their phase. The largest gain was 0.09 J/m², or 8% of their mean surface energy. The records give the forms so found, but a film with no such start may have missed as much."], "members": [{"member": "n = 1", "note": "Its faces have over 11 μC/cm² of uncancelled charge. The bare film that its change counts from is only metastable, 0.37 J/m² over one that has left the phase, in r²SCAN+rVV10.", "r²SCAN+rVV10": 503.6, "r²SCAN": 446.8, "PBEsol": 423.3, "LDA": 474.4, "one-shot HSE06": 425.2}, {"member": "n = 3", "note": "A film that we count as having left this phase is 0.01 J/m² lower in r²SCAN+rVV10. Its faces have over 11 μC/cm² of uncancelled charge. The bare film that its change counts from is only metastable, 0.37 J/m² over one that has left the phase, in r²SCAN+rVV10. It seems to have split into two opposed polar domains, so no shift is given.", "r²SCAN+rVV10": 363.7, "r²SCAN": 325.6, "PBEsol": 306.0, "LDA": 325.4, "one-shot HSE06": 325.7}], "agreement": {"margin": 3.0, "all methods": {"on_each_member's_sign": {"agree": 2, "disagree": 0}, "on_each_pair's_order": {"agree": 1, "disagree": 0}}, "r²SCAN against r²SCAN+rVV10": {"on_each_member's_sign": {"agree": 2, "disagree": 0}, "on_each_pair's_order": {"agree": 1, "disagree": 0}, "mean_difference": -47.4, "mean_absolute_difference_as_percent_of_the_mean_size": 10.9, "mean_absolute_difference_in_changes_between_members_as_percent_of_their_mean_size": 13.4}, "PBEsol against r²SCAN+rVV10": {"on_each_member's_sign": {"agree": 2, "disagree": 0}, "on_each_pair's_order": {"agree": 1, "disagree": 0}, "mean_difference": -69.0, "mean_absolute_difference_as_percent_of_the_mean_size": 15.9, "mean_absolute_difference_in_changes_between_members_as_percent_of_their_mean_size": 16.2}, "LDA against r²SCAN+rVV10": {"on_each_member's_sign": {"agree": 2, "disagree": 0}, "on_each_pair's_order": {"agree": 1, "disagree": 0}, "mean_difference": -33.8, "mean_absolute_difference_as_percent_of_the_mean_size": 7.8, "mean_absolute_difference_in_changes_between_members_as_percent_of_their_mean_size": 6.5}, "one-shot HSE06 against r²SCAN+rVV10": {"on_each_member's_sign": {"agree": 2, "disagree": 0}, "on_each_pair's_order": {"agree": 1, "disagree": 0}, "mean_difference": -58.2, "mean_absolute_difference_as_percent_of_the_mean_size": 13.4, "mean_absolute_difference_in_changes_between_members_as_percent_of_their_mean_size": 28.9}}}, {"quantity": "the film's gap, in eV", "methods_and_checks": ["Single points, in VASP unless another code is named, on r²SCAN+rVV10 structures that the learned potential PET-MAD searched, at 0 K with static nuclei. One-shot HSE06 is HSE06's energy and levels on r²SCAN+rVV10's orbitals, without self-consistency. The crystals' ionisation energies in HSE06, one-shot or self-consistent, against 9 from photoemission on oxides and GaN: 7% off on average (our mark is 10%), and 3 are too large in size; the changes between them are 71% off (mark 50%), and 24 of 27 go the right way. This missed our marks. A search with twice the effort, from another seed, found a lower form, by over 0.02 J/m², in 3 of 34 films with an ending or moved ions that keep their phase. The largest gain was 0.09 J/m², or 8% of their mean surface energy. The records give the forms so found, but a film with no such start may have missed as much. With hydrogen on the faces, the levels depend on which of several nearly tied arrangements is lowest. In 33 of our first 94 watered films with several forms, those within 0.1 eV of each other differed by over 0.5 eV in the vacuum's step, and by up to 1.9 eV, or 30% of an ionisation energy. One-shot gaps are wider than self-consistent ones by 10% in TiO2, 32% in CeO2, and within 5% of them in our other compounds that had both."], "members": [{"member": "n = 1", "note": "Its faces have over 11 μC/cm² of uncancelled charge. The bare film that its change counts from is only metastable, 0.37 J/m² over one that has left the phase, in r²SCAN+rVV10.", "r²SCAN+rVV10": 3.98, "one-shot HSE06": 5.2}, {"member": "n = 3", "note": "A film that we count as having left this phase is 0.01 J/m² lower in r²SCAN+rVV10. Its faces have over 11 μC/cm² of uncancelled charge. The bare film that its change counts from is only metastable, 0.37 J/m² over one that has left the phase, in r²SCAN+rVV10. It seems to have split into two opposed polar domains, so no shift is given.", "r²SCAN+rVV10": 3.84, "one-shot HSE06": 4.99}], "agreement": {"margin": 0.05, "one-shot HSE06 against r²SCAN+rVV10": {"on_each_member's_sign": {"agree": 2, "disagree": 0}, "on_each_pair's_order": {"agree": 1, "disagree": 0}, "mean_difference": 1.19, "mean_absolute_difference_as_percent_of_the_mean_size": 30.3, "mean_absolute_difference_in_changes_between_members_as_percent_of_their_mean_size": 50.0}}}, {"quantity": "the energy of the change from the bare film, against free H2O at 0 K, in eV for each pair of charges", "methods_and_checks": ["Single points, in VASP unless another code is named, on r²SCAN+rVV10 structures that the learned potential PET-MAD searched, at 0 K with static nuclei. One-shot HSE06 is HSE06's energy and levels on r²SCAN+rVV10's orbitals, without self-consistency. It hasn't been checked against measurements. A search with twice the effort, from another seed, found a lower form, by over 0.02 J/m², in 3 of 34 films with an ending or moved ions that keep their phase. The largest gain was 0.09 J/m², or 8% of their mean surface energy. The records give the forms so found, but a film with no such start may have missed as much."], "members": [{"member": "n = 1", "note": "Its faces have over 11 μC/cm² of uncancelled charge. The bare film that its change counts from is only metastable, 0.37 J/m² over one that has left the phase, in r²SCAN+rVV10.", "r²SCAN+rVV10": -3.295, "r²SCAN": -3.264, "PBEsol": -2.989, "LDA": -3.124, "one-shot HSE06": -3.193}, {"member": "n = 3", "note": "A film that we count as having left this phase is 0.01 J/m² lower in r²SCAN+rVV10. Its faces have over 11 μC/cm² of uncancelled charge. The bare film that its change counts from is only metastable, 0.37 J/m² over one that has left the phase, in r²SCAN+rVV10. It seems to have split into two opposed polar domains, so no shift is given.", "r²SCAN+rVV10": -2.591, "r²SCAN": -2.382, "PBEsol": -2.247, "LDA": -2.63, "one-shot HSE06": -2.126}], "agreement": {"margin": 0.03, "all methods": {"on_each_member's_sign": {"agree": 2, "disagree": 0}, "on_each_pair's_order": {"agree": 1, "disagree": 0}}, "r²SCAN against r²SCAN+rVV10": {"on_each_member's_sign": {"agree": 2, "disagree": 0}, "on_each_pair's_order": {"agree": 1, "disagree": 0}, "mean_difference": 0.12, "mean_absolute_difference_as_percent_of_the_mean_size": 4.1, "mean_absolute_difference_in_changes_between_members_as_percent_of_their_mean_size": 25.3}, "PBEsol against r²SCAN+rVV10": {"on_each_member's_sign": {"agree": 2, "disagree": 0}, "on_each_pair's_order": {"agree": 1, "disagree": 0}, "mean_difference": 0.325, "mean_absolute_difference_as_percent_of_the_mean_size": 11.0, "mean_absolute_difference_in_changes_between_members_as_percent_of_their_mean_size": 5.4}, "LDA against r²SCAN+rVV10": {"on_each_member's_sign": {"agree": 2, "disagree": 0}, "on_each_pair's_order": {"agree": 1, "disagree": 0}, "mean_difference": 0.066, "mean_absolute_difference_as_percent_of_the_mean_size": 3.6, "mean_absolute_difference_in_changes_between_members_as_percent_of_their_mean_size": 29.8}, "one-shot HSE06 against r²SCAN+rVV10": {"on_each_member's_sign": {"agree": 2, "disagree": 0}, "on_each_pair's_order": {"agree": 1, "disagree": 0}, "mean_difference": 0.284, "mean_absolute_difference_as_percent_of_the_mean_size": 9.6, "mean_absolute_difference_in_changes_between_members_as_percent_of_their_mean_size": 51.6}}}, {"quantity": "the vacuum's level beside the polarisation's negative face, over that beside its positive one, in eV", "methods_and_checks": ["Single points, in VASP unless another code is named, on r²SCAN+rVV10 structures that the learned potential PET-MAD searched, at 0 K with static nuclei. One-shot HSE06 is HSE06's energy and levels on r²SCAN+rVV10's orbitals, without self-consistency. It hasn't been checked against measurements. A search with twice the effort, from another seed, found a lower form, by over 0.02 J/m², in 3 of 34 films with an ending or moved ions that keep their phase. The largest gain was 0.09 J/m², or 8% of their mean surface energy. The records give the forms so found, but a film with no such start may have missed as much. With hydrogen on the faces, the levels depend on which of several nearly tied arrangements is lowest. In 33 of our first 94 watered films with several forms, those within 0.1 eV of each other differed by over 0.5 eV in the vacuum's step, and by up to 1.9 eV, or 30% of an ionisation energy."], "members": [{"member": "n = 1", "note": "Its faces have over 11 μC/cm² of uncancelled charge. The bare film that its change counts from is only metastable, 0.37 J/m² over one that has left the phase, in r²SCAN+rVV10.", "r²SCAN+rVV10": 0.1, "r²SCAN": 0.1, "PBEsol": 0.09, "LDA": 0.09}, {"member": "n = 3", "note": "A film that we count as having left this phase is 0.01 J/m² lower in r²SCAN+rVV10. Its faces have over 11 μC/cm² of uncancelled charge. The bare film that its change counts from is only metastable, 0.37 J/m² over one that has left the phase, in r²SCAN+rVV10. It seems to have split into two opposed polar domains, so no shift is given.", "r²SCAN+rVV10": 0.03, "r²SCAN": 0.03, "PBEsol": 0.07, "LDA": 0.08}], "agreement": {"margin": 0.05, "all methods": {"on_each_member's_sign": {"agree": 1, "disagree": 0, "too_close_to_tell": 1}, "on_each_pair's_order": {"agree": 0, "disagree": 0, "too_close_to_tell": 1}}, "r²SCAN against r²SCAN+rVV10": {"on_each_member's_sign": {"agree": 1, "disagree": 0, "too_close_to_tell": 1}, "on_each_pair's_order": {"agree": 1, "disagree": 0}, "mean_difference": 0.0, "mean_absolute_difference_as_percent_of_the_mean_size": 0.0, "mean_absolute_difference_in_changes_between_members_as_percent_of_their_mean_size": 0.0}, "PBEsol against r²SCAN+rVV10": {"on_each_member's_sign": {"agree": 1, "disagree": 0, "too_close_to_tell": 1}, "on_each_pair's_order": {"agree": 0, "disagree": 0, "too_close_to_tell": 1}, "mean_difference": 0.015, "mean_absolute_difference_as_percent_of_the_mean_size": 38.5, "mean_absolute_difference_in_changes_between_members_as_percent_of_their_mean_size": 71.4}, "LDA against r²SCAN+rVV10": {"on_each_member's_sign": {"agree": 1, "disagree": 0, "too_close_to_tell": 1}, "on_each_pair's_order": {"agree": 0, "disagree": 0, "too_close_to_tell": 1}, "mean_difference": 0.02, "mean_absolute_difference_as_percent_of_the_mean_size": 46.2, "mean_absolute_difference_in_changes_between_members_as_percent_of_their_mean_size": 85.7}}}]}